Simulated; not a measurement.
{"formula": "Ca2NF", "space_group": "Fd-3m", "property": "surface energy and band edges", "of": {"face": "(3 1 1)", "terminations": ["2 Ca (out of 3 Ca), with NF3 at 0.65 Å, 3 Ca at 1.33 Å and Ca at 1.56 Å beneath it as cut", "Ca (out of 3 Ca), with Ca at 0.19 Å beneath it as cut"]}, "method": {"name": "r²SCAN on a slab", "program": "dft", "known_error": "We haven't tested such a face's values against measurement."}, "notes": ["The surface stress is rough: in our test on one face of a metal, it went from 0.8 to 1.9 N/m with the mesh and the thickness.", "The cut shares one plane's atoms unevenly between the two sides, and a face that ends in a whole plane can have very different values.", "The cut breaks 15.9 Ca–F (2.59 Å) and 8.6 Ca–N (2.38 Å) bonds per nm², for the two new faces together.", "The slab's two sides differ, so its energy and stress are their means, and any pair of numbers is in the order of the terminations.", "The slab is bare and stoichiometric. A learned potential (PET-OMat) chose its cut and starting positions, from which r²SCAN relaxed it, with its middle held. A reconstruction may have been missed.", "The remaining notes are on the crystal's structure and ground state.", "The gap in r²SCAN is typically 20 to 30% too narrow, by our tests."], "caution": "Some of these results are doubtful; see the notes after them.", "structure": {"origin_choice": 2, "cell": {"a": 9.93}, "sites": [["Ca", "32e", 0.2396, 0.2396, 0.2396], ["N", "16c", 0, 0, 0], ["F", "16d", 0.5, 0.5, 0.5]], "relaxed_in": "r²SCAN", "starting_structure": "a calculated one from the Open Quantum Materials Database", "slab": {"atoms": 96, "thickness_A": 18.0, "surface_cell": {"a": 7.02, "b": 12.16, "gamma": 106.8}}}, "values": {"mean_surface_energy_J_per_m2": 1.16, "ionisation_energy_eV": null, "electron_affinity_eV": null, "mean_tensile_surface_stress_averaged_over_directions_N_per_m": 0.0, "outer_atoms_move_out_from_slab_middle_A": [{"Ca": -0.1}, {"Ca": -0.21}]}, "ground_state": {"method": "r²SCAN", "program": "dft", "energy_above_hull_meV_per_atom": 0, "magnetic_order": "none"}, "notes_on_the_results": {"notes": ["Once relaxed, the slab seems to have an electric field inside, which tilts its levels from one face to the other. So its levels are unreliable, and aren't given as values.", "The slab has no gap, because its faces have states of their own or charge passes between them. Moments or a larger reconstruction could open a gap and lower the energy.", "Another cut of this face, which the learned potential puts about as low or lower, wasn't calculated to the end or failed a check."]}, "run_times": {"this_property": ["The learned potential PET-OMat, first guess at the structure, which DFT may not use (16 atoms): 9 s on 4 vCPUs (AMD EPYC).", "The learned potential PET-OMat, screening and relaxations of candidate slabs, 3 runs (at most 128 atoms): from 56 s (1 face) to 3.9 min (7 faces) on 16 vCPUs, summing to 6.4 min.", "r²SCAN relaxation in a fixed cell, 9 runs (cell with vacuum): from 17 s (48 atoms, 9 k-points, 5 steps) to 5.7 min (96 atoms, 18 k-points, 6 steps) on 16 vCPUs (AMD EPYC), summing to 18 min.", "r²SCAN single point, 5 runs: from 10 s (16 atoms, 45 k-points) to 38 s (48 atoms, 9 k-points, cell with vacuum) on 4 vCPUs (AMD EPYC), summing to 1.7 min.", "r²SCAN single point, 22 runs: from 14 s (16 atoms, 99 k-points) to 21 min (192 atoms, 20 k-points, cell with vacuum) on 16 vCPUs (AMD EPYC), summing to 67 min.", "r²SCAN single point with band energies, 3 runs (9 k-points, bands at 10 k-points, cell with vacuum): from 48 s (80 atoms) to 4.7 min (128 atoms) on 16 vCPUs (AMD EPYC), summing to 9.9 min.", "r²SCAN single point with band energies, 2 runs (16 atoms, bands at 1 k-point): 6 s (3×3×3 k-mesh) and 7 s (4×4×4 k-mesh) on 4 vCPUs (AMD EPYC).", "HSE06 single point (16 atoms, 4×4×4 k-mesh): 16 s on 16 vCPUs (AMD EPYC).", "HSE06 single point, 2 runs (cell with vacuum): 8.1 min (48 atoms, 4 k-points) and 23 min (80 atoms, 2 k-points) on 16 vCPUs (AMD EPYC).", "HSE06 single point (80 atoms, 4 k-points, cell with vacuum): 69 min on 32 vCPUs (AMD EPYC).", "HSE06 single point, unfinished (64 atoms, 9 k-points, cell with vacuum): 5.0 h on 16 vCPUs (AMD EPYC).", "Together these used 152 vCPU-hours.", "These runs were for 6 cuts of its faces together."]}}